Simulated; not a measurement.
{"step": "TaNCl3* → TaCl3* + N*", "face": "ε-TaN(10-11)", "about": "Part of a network of reactions for the thermal atomic layer deposition of TaN on itself. The slab was cut from the crystal at rev-vdW-DF2's lattice (a = 5.210, c = 2.913 Å), and is 9.2 Å thick, with its lowest 58% of atoms held and N outermost. In rev-vdW-DF2 it had the lowest surface energy of 12 endings with the film's own formula, of 4 low-index faces that aren't polar, each in its smallest cell. In rev-vdW-DF2's tests of this slab with Cl, CO and an adatom, a finer k-mesh than the energies' moved an energy of adsorption by up to 0.02 eV (0.7%), a wider cell (where the site was the same) by 0.006 eV (0.3%), and more held layers by 0.03 eV (1.1%), where the percentages are of those energies' mean size. Vibrations are taken on a rigid slab, so by the reduced mass the stretch of a bond to one of its N, other than H's, can be a quarter or more too low. The film is taken to be this form of the crystal, though it may grow in another, or be amorphous.", "method": "Plane-wave PAW DFT in our DFT code. rev-vdW-DF2 made the structures and vibrations, from starts that learned potentials proposed, and r²SCAN+rVV10, optB88-vdW and RPBE are single points on those structures. optB88-vdW is close kin to rev-vdW-DF2, so their agreement shows little, and RPBE has no dispersion, so it binds large fragments too weakly. A star marks what is adsorbed. Each fragment is alone in its cell on a clean face, where a film that grows is crowded and rough. Energies are electronic, with no zero-point energy unless they say so. The slab is Ta48N48, with its lowest 56 atoms held, in a cell of 1.12 nm² by 25 Å, with a dipole correction. Its k-mesh is 2×2 shifted for structures and 3×3 shifted for energies, which are extrapolated from a Gaussian smearing of 0.2 eV. Each energy had a search for lower electronic states. rev-vdW-DF2's also tested for a magnet, and the other methods have spin only where it found one. Wavenumbers are with the slab held still, so by the reduced mass the stretch of a bond to one of its atoms is too low, by up to about half where that atom is much the lighter. Reactants and products are each at their lowest found, and apart, from runs that aren't among those timed here. Atoms count as bonded within 1.22 times the sum of their covalent radii plus 0.1 Å, and hollows of different stacking aren't told apart.", "search": "The learned potential PET-MAD began 18 scans and 40 guesses with the bonds half made, and refined the lowest, which it also tried at 24 other places. Another learned potential climbed from 32 copies of the lowest tops. DFT tried 3 of the lowest paths, and a lower one may exist. Moves between sites and conformers are taken to be faster than the step. One calculator jumped between all these structures, which is the likely cause of any warning on its trajectory's energy.", "known_errors": ["Against 15 barriers of small molecules on Ru, Rh, Ir and NiAl, derived from measurements (three are those of functionals that match molecular beams, one of them RPBE), the mean absolute error was 0.41 eV (46% of the mean size) in rev-vdW-DF2, 0.50 (55%) in r²SCAN+rVV10, 0.35 (39%) in optB88-vdW and 0.16 (18%) in RPBE. On average rev-vdW-DF2 put the 7 from the gas 0.56 eV (77%) too low, the 5 splittings on the surface 0.29 eV (31%) too low and the 3 recombinations 0.28 eV (22%) too high. In rev-vdW-DF2, 29 differences between them of over 0.2 eV (0.87 on average) were 58% off, and 86% had the right sign. So rev-vdW-DF2 missed our pass mark (0.2 eV and 25%, with differences under 50% off and 85% right in sign). RPBE met it. Trends between faces are barely tested. No measured case had a halogen, a precursor or a large ligand, or was on Mo or a silicide.", "In all 26 whole reactions that were checked against tabulated enthalpies (of metal halides, carbonyls and RuO₄), all four methods put the way from the gaseous precursor to the film too far uphill, by a mean 1.6 to 1.9 eV a molecule (47% to 57% of the mean size). Their spread doesn't show this error, and how it's shared among the steps is unknown.", "A random 162 steps were searched again on PET-MAD alone, about three times as hard and from another seed. In rev-vdW-DF2 its top was over 0.1 eV lower (about 14% of a typical barrier) in 24, and that much higher in 11. Only 10 of the lower ones were converged saddles that lead to the products, and those were at most 0.5 eV lower.", "As a test of the program alone, VASP made r²SCAN+rVV10 single points on the same structures for 1099 steps of smaller fragments without spin. Its barriers differed from our DFT code's by a mean 0.004 eV (0.6% of their mean size), and by at most 0.03."], "outcome": "The top is a saddle that was converged on DFT's forces, with a negative curvature along its mode. DFT relaxations from its two sides gave the structures before and after it. Those could stop at 0.05 eV/Å, so either may be a shelf and no true minimum. The saddle's mode hardly changes the reacting Ta–N distance, so it's mainly another motion, such as a turn, a slide or an approach to the slab.", "top_above_the_reactants_eV": {"rev-vdW-DF2": 1.73, "r²SCAN+rVV10": 1.85, "optB88-vdW": 1.73, "RPBE": 1.75, "range": "0.12 eV, 7% of their mean size (0.12 eV without RPBE)"}, "reaction_energy_eV": {"rev-vdW-DF2": 0.93, "r²SCAN+rVV10": 0.96, "optB88-vdW": 0.89, "RPBE": 0.93, "range": "0.07 eV, 8% of their mean size (0.07 eV without RPBE)", "signs": "agree"}, "rates": {"about": "By transition-state theory, at kT/h over the highest in free energy of the top and the two sides, with no tunnelling, diffusion or count of equivalent paths. Where two fragments meet, a constant is per site, and is to be multiplied by both coverages. The adsorbate's atoms vibrate harmonically on a rigid slab, with imaginary modes and those under 50 cm⁻¹ raised to that, which understates the entropy of what is loosely bound.", "°C": [200, 300, 400], "forward": {"rev-vdW-DF2_zero_point_change_to_the_top_eV": -0.02, "rev-vdW-DF2_prefactor_over_the_top_at_300_°C_per_s": "2.3e+12", "log10_rate_constant_per_s": {"rev-vdW-DF2": [-5.9, -2.7, -0.4], "r²SCAN+rVV10": [-7.2, -3.8, -1.4], "optB88-vdW": [-5.9, -2.7, -0.5], "RPBE": [-6.1, -2.9, -0.6], "range": [1.3, 1.1, 1.0], "range_without_RPBE": [1.3, 1.1, 1.0]}}, "backward": {"rev-vdW-DF2_zero_point_change_to_the_top_eV": 0.0, "rev-vdW-DF2_prefactor_over_the_top_at_300_°C_per_s": "1.3e+12", "log10_rate_constant_per_s": {"rev-vdW-DF2": [3.5, 5.0, 6.1], "r²SCAN+rVV10": [2.6, 4.3, 5.4], "optB88-vdW": [3.2, 4.7, 5.8], "RPBE": [3.3, 4.8, 5.9], "range": [0.9, 0.7, 0.7], "range_without_RPBE": [0.9, 0.7, 0.7]}}}, "in_rev-vdW-DF2": {"apart": {"TaNCl3*": "Ta to 1 N and 2 Ta; Cl to 1 Ta (×2); N to 2 Ta", "TaCl3*": "Ta to 1 N and 3 Ta; Cl to 1 Ta (×2)", "N*": "N to 3 Ta"}, "along_the_path": {"before": {"eV_against_the_top_on_the_structures_mesh": -1.71, "parting_Ta1–N5_Å": 1.89, "bonded": "Ta to 2 N and 4 Ta; Cl to 2 Ta; Cl to 1 Ta; N to 2 Ta"}, "top": {"eV_against_the_top_on_the_structures_mesh": 0.0, "parting_Ta1–N5_Å": 3.63, "bonded": "Ta to 2 N and 3 Ta; Cl to 1 Ta; N to 3 Ta"}, "after": {"eV_against_the_top_on_the_structures_mesh": -0.15, "parting_Ta1–N5_Å": 3.62, "bonded": "Ta to 2 N and 3 Ta; Cl to 1 Ta (×2); N to 3 Ta"}}, "at_the_top": {"bonds_to_the_slab_Å": {"Ta1–N(s)": [1.99, 2.23], "Ta1–Ta(s)": [2.99, 3.01, 3.04], "Cl3–Ta(s)": [2.46], "N5–Ta(s)": [1.97, 2.12, 2.37]}, "own_bonds_Å": {"Ta1–Cl2": 2.37, "Ta1–Cl3": 2.5, "Ta1–Cl4": 2.33}, "bader_charge_e": -1.21, "bader_charges_e": {"Ta1": 1.9, "Cl2": -0.58, "Cl3": -0.59, "Cl4": -0.56, "N5": -1.37}, "work_function_eV": {"clean": 4.28, "with_it": 5.02}, "d_band_centre_of_the_bonded_atoms_when_clean_eV": 0.92, "largest_move_of_a_slab_atom_Å": 0.24, "wavenumbers_cm-1": "44i 43 65 88 103 126 148 170 217 236 283 320 343 421 604", "structure_Å": "Ta1 0.00 0.00 1.19; Cl2 0.20 -2.01 2.42; Cl3 2.33 0.42 2.01; Cl4 -0.59 1.91 2.39; N5 -3.30 1.28 0.40; Ta(s) -1.76 0.54 -1.23; Ta(s) 0.31 -2.14 -0.88; N(s) 0.30 1.10 -0.73; Ta(s) 2.48 0.46 -0.45; N(s) -1.27 -1.08 0.10; Ta(s) -4.95 0.56 -0.72; Ta(s) -3.02 3.03 -0.46"}}, "run_times": ["a search for a fragment's poses with the learned potential PET-MAD (101 atoms): 698 s on 16 vCPUs (Intel Xeon).", "a search for a step's saddles with the learned potential PET-MAD (101 atoms): 1,622 s on 16 vCPUs (Intel Xeon).", "rev-vdW-DF2 search for a saddle and its ends in our DFT code, with the learned potential PET-MAD choosing the steps, 2 runs (101 atoms): 1,412 to 6,663 s each on 16 vCPUs (Intel Xeon).", "rev-vdW-DF2 relaxation of a slab in our DFT code (96 atoms): 72 s on 16 vCPUs (AMD EPYC).", "rev-vdW-DF2 single point on a slab in our DFT code, with a search for lower electronic states, 3 runs (96 to 101 atoms): 51 to 1,028 s each on 16 vCPUs (Intel Xeon).", "r²SCAN+rVV10 single point on a slab in our DFT code, with a search for lower electronic states, 2 runs (96 to 101 atoms): 336 to 514 s each on 16 vCPUs (AMD EPYC, Intel Xeon).", "optB88-vdW single point on a slab in our DFT code, with a search for lower electronic states, 2 runs (96 to 101 atoms): 78 to 142 s each on 16 vCPUs (AMD EPYC).", "RPBE single point on a slab in our DFT code, with a search for lower electronic states, 2 runs (96 to 101 atoms): 124 to 153 s each on 16 vCPUs (Intel Xeon).", "searches for saddles and their ends with a learned potential, and not DFT (101 atoms): 19 s on one shared H100.", "rev-vdW-DF2 force constants of an adsorbate by finite differences in our DFT code (101 atoms): 796 s on 16 vCPUs (Intel Xeon)."]}